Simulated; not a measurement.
{"formula": "C", "space_group": "Fd-3m", "property": "the elastic constants, and the bulk, shear and Young's moduli", "method": {"name": "small strains, starting from the crystal as relaxed in r²SCAN+D3", "program": "our DFT code", "run_in": "r²SCAN+D3", "as_run": ["Our DFT code strained the relaxed crystal, in r²SCAN+D3."], "in_general": "The cell is strained slightly along each independent direction, its atoms are relaxed, and the elastic constants are read from the stresses, in the ground state's own method and magnetic order. The moduli are Hill's means for a dense polycrystal at 0 K. They say how a perfect crystal gives at first, and nothing of when it yields or breaks. Our DFT code, VASP or ABINIT gives the forces and stresses, and our own scripts fit the constants to them. Outside our DFT code they also relax the atoms, and they correct VASP's stress for its cutoff."}, "notes": ["Our DFT code strained the relaxed crystal, in r²SCAN+D3."], "values": {"bulk_modulus_in_GPa": 455, "shear_modulus_in_GPa": 554, "Young's_modulus_in_GPa": 1183}, "structure": {"origin_choice": 2, "cell": {"a": 3.553}, "sites": [["C", "8a", 0.125, 0.125, 0.125]], "relaxed_in": "r²SCAN+D3", "starting_structure": "a measured one from the Crystallography Open Database"}, "notes_on_the_results": {"notes": ["Elastic constants in GPa (atoms relaxed under strains of about 1%): C₁₁ = 1120, C₁₂ = 123, C₄₄ = 595.", "A polycrystal, by Hill's mean: bulk modulus 455 GPa, shear modulus 554 GPa, Young's modulus 1183 GPa, Poisson's ratio 0.07."]}, "run_times": {"this_calculation": ["Our DFT code, r²SCAN+D3 relaxation in a fixed cell for the elastic constants, 2 runs (2 atoms, 12×12×12 k-mesh, 3 steps): 2 to 8 s each on 4 vCPUs (Intel Xeon)."]}}